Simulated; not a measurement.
{"formula": "C11H12Cl2N2S2", "space_group": "Fdd2", "property": "refractive index and optical absorption", "method": {"name": "r²SCAN+rVV10 by independent particles, moved to HSE06's gap, without excitons, local fields, phonons or spin–orbit coupling", "program": "dft", "known_error": "In our tests on three crystals of molecules or rare-gas atoms the refractive index was 6 to 9% too high, partly because their relaxed cells are denser than the measured ones."}, "notes": ["Local fields, which are strong in a molecule or a molecular ion, would lower the index most along its bonds, and can halve the birefringence.", "The onsets rest on HSE06's gap, which is too narrow in such crystals, and leave out excitons, which lower a real edge and so take back much of that error, or reverse it. In our two tests, that gap lay 0.3 and 0.4 eV above the measured edge of absorption.", "Coordinates of k are in the reciprocal axes of the conventional cell.", "The remaining notes are on the crystal's structure and ground state.", "In a crystal of molecules, the gap in r²SCAN+rVV10 was typically 35 to 45% narrower than by G₀W₀ in our tests."], "values": {"refractive_index_at_long_wavelengths": 1.88, "electronic_permittivity": 3.53, "refractive_index_at_589_nm": 1.95, "refractive_index_at_589_nm_by_polarisation": {"along a": 1.91, "along b": 2.18, "along c": 1.73}, "birefringence_at_long_wavelengths": 0.372, "birefringence_at_589_nm": 0.447, "abbe_number": 16, "onset_of_direct_absorption_at_1_per_μm_eV": 3.87, "onset_above_band_gap_eV": 0.05, "onset_of_direct_absorption_at_10_per_μm_eV": 3.89, "direct_absorption_at_589_nm_per_μm": 0, "efficiency_of_an_ideal_solar_cell_0.5_μm_thick_by_direct_absorption_percent": 0.1}, "structure": {"cell": {"a": 17.205, "b": 18.915, "c": 7.837}, "sites": [["C", "8a", 0, 0, 0], ["C", "16b", 0.0193, 0.1494, 0.8444], ["C", "16b", 0.0253, 0.2181, 0.7881], ["C", "16b", 0.0821, 0.1031, 0.8195], ["C", "16b", 0.099, 0.4474, 0.9331], ["C", "16b", 0.1009, 0.379, 0.9883], ["H", "16b", 0.0113, 0.4542, 0.5812], ["H", "16b", 0.0205, 0.2429, 0.3033], ["H", "16b", 0.0345, 0.3665, 0.4057], ["H", "16b", 0.0497, 0.4698, 0.8676], ["H", "16b", 0.0499, 0.3467, 0.9674], ["H", "16b", 0.0975, 0.2921, 0.6651], ["N", "16b", 0.0901, 0.2405, 0.7084], ["S", "16b", 0.0877, 0.0153, 0.8799], ["Cl", "16b", 0.0839, 0.1203, 0.3031]], "relaxed_in": "r²SCAN+rVV10", "starting_structure": "a measured one from the Crystallography Open Database"}, "ground_state": {"method": "r²SCAN+rVV10", "program": "dft", "energy_above_hull_meV_per_atom": 206, "magnetic_order": "none"}, "notes_on_the_results": {"notes": ["Every transition is moved up by 0.78 eV, which makes the least direct gap 3.87 eV, as in HSE06. The band gap in HSE06 is 3.81 eV, and without phonons nothing is absorbed between the two.", "The transition across r²SCAN+rVV10's least direct gap, at a point near k = (0.42, 0.08, 0.39), is weak: its Kane energy 2|p|²/m is 0.33 eV, as a mean over polarisations (0.00 along a, 0.99 along b and 0.00 along c). The first transition at that point whose mean Kane energy is 1 eV or more lies 0.73 eV higher. But absorption is strong just above that gap, so the transition across the least direct gap doesn't describe the edge.", "The polarisations' onsets lie close together: their spread, from where one reaches 1 per μm to where all do, is 0.01 eV.", "Up to 11 eV, the mean ε₂, smoothed by 0.1 eV, has 7 peaks, of which the lowest in energy and the most prominent are 4.0 at 4.1 eV, 2.6 at 5.7 eV, 2.5 at 6.4 eV and 2.9 at 8.0 eV."]}, "run_times": {"this_property": ["HSE06 single point with band energies (58 atoms, 12 k-points, bands at 6 k-points): 72 s on 16 vCPUs (AMD EPYC).", "r²SCAN+rVV10 single point with independent-particle optics (58 atoms, 32 k-points, 16-point k-mesh for the optics, 241 bands, k·p interpolation between the k-points): 50 s on 16 vCPUs (Intel Xeon).", "r²SCAN+rVV10 single point with independent-particle optics (58 atoms, 32 k-points, 1 k-point for the optics, 84 empty bands): 39 s on 16 vCPUs (AMD EPYC).", "Together these used 43 vCPU-minutes."]}}